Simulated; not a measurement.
{"formula": "C8H8CuN2O6", "space_group": "P2_1/c", "property": "orbital make-up of the electronic states", "method": {"name": "r²SCAN+rVV10, with Löwdin's projections of the states", "program": "our DFT code", "known_error": "In our tests on 61 crystals, our DFT code and VASP agreed within 0.05 eV on a centre and 1 point on a share nine times in ten, but another choice of orbitals often changes a share by 10 to 60% of itself, and typically moves a centre by 0.1 eV, or by 0.3 for an early metal's d and 0.7 for a metal's p."}, "notes": ["Our DFT code projects the states on free atoms' orbitals, made orthogonal by Löwdin's method, and our own script averages over energy, so counts and shares are approximate.", "A shell's centre is the mean energy of the middle 80% of its filled states, over all its element's atoms, and its marks are the means around their 10% and 90% points. Its count includes its share of the bonds, so a formally empty shell has one too.", "What a shell has below the lowest energy that is counted, as in the 2s bands of N, O and F, is left out, so its count can be short.", "Energies are from the valence-band top, and states are counted down to −12 eV. A shell may have gaps between its marks, so its centre is a mean and needn't be a level. Weight in a distant band can pull a mark far out, and the centre too.", "The shares of the highest filled and the lowest empty state are means over any states that are degenerate with them. Those within 0.3 eV can differ, since a flatter band nearby can outweigh that state.", "The rest of the states lies in shells that aren't named, such as most elements' outer s, or in no orbital, as between the atoms. Most metals' empty p shells aren't projected on, so their neighbours' counts and shares take in part of that weight.", "The remaining notes are on the crystal's structure and ground state.", "r²SCAN binds monovalent Cu in oxides too weakly against divalent Cu and the metal, by about 0.1 eV for each Cu atom in our test against measurement. So it makes Cu₂O unstable against CuO and Cu, though the real one is stable.", "Without a U, the gap in r²SCAN+rVV10 of a compound with moments on an open d shell can be several times too narrow.", "r²SCAN+rVV10 can choose the wrong magnetic order, or give one to a crystal that really has none."], "caution": "The crystal's structure or ground state is in some doubt; see the notes after the results.", "values": {"filled_shells": {"N 2p": {"electrons_per_atom": 3.6, "centre_eV": -3.51, "lower_mark_eV": -5.1, "upper_mark_eV": -2.4}, "H 1s": {"electrons_per_atom": 0.5, "centre_eV": -5.88, "lower_mark_eV": -9.0, "upper_mark_eV": -2.5}, "Cu 3d": {"electrons_per_atom": 9.2, "centre_eV": -1.78, "lower_mark_eV": -4.4, "upper_mark_eV": -0.3}, "C 2p": {"electrons_per_atom": 2.3, "centre_eV": -5.61, "lower_mark_eV": -8.6, "upper_mark_eV": -2.5}, "O 2p": {"electrons_per_atom": 4.7, "centre_eV": -4.15, "lower_mark_eV": -8.3, "upper_mark_eV": -1.3}}, "shares_within_0.3_eV_of_the_valence_band_top_percent": {"Cu 3d": 54, "O 2p": 33, "N 2p": 3, "C 2p": 2, "the rest": 6}, "shares_within_0.3_eV_of_the_conduction_band_bottom_percent": {"Cu 3d": 66, "O 2p": 26, "C 2p": 2, "the rest": 5}, "shares_of_the_highest_filled_state_percent": {"Cu 3d": 72, "O 2p": 11, "N 2p": 5, "C 2p": 2, "the rest": 9}, "shares_of_the_lowest_empty_state_percent": {"Cu 3d": 65, "O 2p": 26, "C 2p": 2, "the rest": 6}, "other_spins_edge_below_the_valence_band_top_eV": 0.12, "other_spins_edge_above_the_conduction_band_bottom_eV": 2.63, "top_and_bottom_have_opposite_spins": false}, "structure": {"cell": {"a": 6.267, "b": 8.281, "c": 9.8, "beta": 106.36}, "sites": [["N", "4e", 0.3009, 0.1402, 0.9266], ["H", "4e", 0.1201, 0.6412, 0.176], ["H", "4e", 0.1734, 0.6014, 0.7582], ["H", "4e", 0.4856, 0.5428, 0.1532], ["H", "4e", 0.5214, 0.673, 0.301], ["Cu", "2a", 0, 0, 0], ["C", "4e", 0.1396, 0.6969, 0.9669], ["C", "4e", 0.2215, 0.7179, 0.1279], ["C", "4e", 0.3966, 0.2285, 0.8742], ["C", "4e", 0.466, 0.6671, 0.1848], ["O", "4e", 0.0298, 0.6881, 0.3939], ["O", "4e", 0.1977, 0.6168, 0.6602], ["O", "4e", 0.1873, 0.5698, 0.9139]], "relaxed_in": "r²SCAN+rVV10", "starting_structure": "a measured one from the Crystallography Open Database"}, "ground_state": {"method": "r²SCAN+rVV10", "program": "our DFT code", "energy_above_hull_meV_per_atom": 252, "magnetic_order": "ferromagnetic", "kind_of_order_is_decided_in_this_method": false}, "notes_on_the_results": {"notes": ["The remaining notes are on the crystal's structure and ground state.", "Its volume ends 7% smaller than in the measured structure from which it began. The calculation leaves out thermal and zero-point expansion.", "The magnetic order is undecided, since the lowest states are too close to rank with confidence."]}, "run_times": {"this_property": ["Our DFT code, r²SCAN+rVV10 single point with density of states (50 atoms, 36 k-points, 378-point k-mesh for the density of states, spin-polarised): 1.8 min on 16 vCPUs (AMD EPYC)."]}}